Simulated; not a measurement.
{"formula": "Sr4Bi2O9", "space_group": "P2_1/c", "property": "point defect", "of": {"defect": "W on Bi's site", "site": ["Bi", "4e", 0.3303, 0.5069, 0.8376]}, "method": {"name": "DD-RSH-CAM supercell at one k-point, with the atoms held where r²SCAN left them after a search in PBEsol, and corrected for its size", "program": "VASP 6.6.1, with our DFT code for the band gap and the permittivities, and pydefect 0.10.1 for the correction", "known_error": "Seventeen donors' levels were 0.19 eV from measured ones on average, but the six deeper than 0.1 eV were 0.4 off and the worst 1.7."}, "notes": ["Each charge's spin was chosen at a k-point that splits degenerate levels, and in PBEsol unless another came close there, so a higher one may be the true one. Only the nearest neighbours are listed, so longer bonds may be left out.", "In our tests on nine oxides of Zn, Cd or main-group metals, DD-RSH-CAM's gap was always wider than the measured one, by 0.7 eV on average. So this gap may be too wide, and levels may lie nearer one edge or both than is given.", "Spin–orbit coupling is left out, though it is strong in the 5d shell of W, so any level or spin that involves that shell is less sure.", "The remaining notes are on the crystal's structure and ground state.", "The gap in r²SCAN is typically 20 to 30% too narrow, by our tests."], "caution": "Some of these results are doubtful; see the notes after them.", "structure": {"cell": {"a": 8.45, "b": 6.124, "c": 19.716, "beta": 114.96}, "sites": [["Sr", "4e", 0.0718, 0.0525, 0.8293], ["Sr", "4e", 0.1592, 0.001, 0.6673], ["Sr", "4e", 0.2499, 0.5528, 0.0097], ["Sr", "4e", 0.4177, 0.0477, 0.1667], ["Bi", "2a", 0, 0, 0], ["Bi", "2b", 0.5, 0, 0], ["Bi", "4e", 0.3303, 0.5069, 0.8376], ["O", "4e", 0.0912, 0.2107, 0.5548], ["O", "4e", 0.143, 0.6637, 0.5986], ["O", "4e", 0.1518, 0.0513, 0.3792], ["O", "4e", 0.194, 0.1896, 0.2462], ["O", "4e", 0.2166, 0.7133, 0.2788], ["O", "4e", 0.2256, 0.5388, 0.4666], ["O", "4e", 0.4623, 0.0336, 0.6907], ["O", "4e", 0.4697, 0.2046, 0.9065], ["O", "4e", 0.4967, 0.7176, 0.9353]], "relaxed_in": "r²SCAN", "starting_structure": "a guess, made by putting other elements into another crystal's structure, and relaxing or resizing it with learned potentials"}, "values": {"host_band_gap_eV": 3.38, "stable_charges": null, "transition_levels": null}, "ground_state": {"method": "r²SCAN", "program": "our DFT code", "energy_above_hull_meV_per_atom": 0, "magnetic_order": "none"}, "notes_on_the_results": {"notes": ["Charges from +1 to −1 were calculated, in a supercell of 120 atoms whose images lie 10.4 Å apart. There, at one mean-value k-point, away from Γ, VASP relaxed 13 defect structures with PBEsol, and then, with r²SCAN, the best at each charge that the defect held. A relaxation stops, often at its first step in the second functional, once it is predicted to gain under 4 meV more in the first or 8 meV in the second, and that gain is counted. One that runs out of steps may have up to 50 meV left. The size correction (after Kumagai and Oba) uses a static permittivity of 16 to 25 by axis. Of three sites it is on the one that is lowest at a charge of +1, by 0.29 and 0.84 eV in PBEsol. Its other charges were started only there, and on another site its levels may differ.", "VASP then ran DD-RSH-CAM on two of the defect's structures and on the perfect cell, with the atoms held. Those are the states that were stable in r²SCAN or might become so, with any other spin that lay lowest in PBEsol but that neither of the two could hold, and the hybrid hasn't tested any other charge. The valence-band top is the perfect cell's highest level, moved by r²SCAN's step from its k-point to the true top, and the gap of 3.4 eV is DD-RSH-CAM's by our DFT code. These values leave out spin–orbit coupling, which widens the ground state's gap by 0.03 eV. DD-RSH-CAM's share of exact exchange falls from 100% at short range to 22% at long range, which is the inverse of the crystal's electronic permittivity, and is half way between at 0.4 Å.", "The study in r²SCAN has these doubts. At a charge of −1, but for the move of the conduction-band bottom to HSE06's, electrons are bound hardly more deeply than in the perfect crystal, if at all, and may lie on the host. So that charge isn't counted. Whether a charge more negative than 0 is stable isn't known, since that turns on an energy that this method can't give. The hybrid ran only on its structures, so a level beside a charge of −1 isn't settled here either.", "A charge of −1 isn't counted, since its last carriers may belong to the host, and stay near the defect only in so small a cell. But it may be a real state of the defect.", "As the Fermi level rises through the gap, the defect's charge seems to go from +1 to −1. (+1/−1) isn't settled: at a charge of 0, the search for a trapped electron found only one that has at most a quarter of its orbital on any one atom, and whose depth this method can't give. Such a carrier can still be a small polaron that one atom shares with its neighbours. By r²SCAN or r²SCAN+rVV10, with the self-interaction taken out, most that we examined had over two thirds of their orbital on seven atoms. Whatever that state's energy, the charges +1 and −1 cross 2.53 eV above the valence-band top and 0.85 eV below the conduction-band bottom, so the donor level is at least that deep. The charge of −1 may not be stable at all, since the state at a charge of 0 may lie lower.", "Counting from the valence-band top, the study from r²SCAN's energies, in HSE06's gap of 2.4 eV, has (+1/−1) unsettled at 2.11 eV. Not all of that study's levels are settled.", "At a charge of +1, it has 6 O at 1.84 to 2.21 Å, where Bi had 6 O at 2.03 to 2.30 Å. At a charge of −1, it has 6 O at 1.85 to 2.25 Å, where Bi had 6 O at 2.03 to 2.30 Å.", "At a charge of −1, DD-RSH-CAM leaves a force of 1.2 eV/Å, net of any in the perfect cell, on an atom, so that state might gain up to some tenths of an eV by relaxing.", "Where W has a partly filled d or f shell, its levels are less sure, since its structures and spins come from semilocal functionals, and a hybrid too can misplace such a shell. At a charge of −1 the extra electrons spread widely from each of the search's usual starting structures that settled in PBEsol, whose conduction band lies too low. So four distorted starting structures were relaxed again at a k-point where that band lies 0.20 eV higher. None gave a settled structure with those electrons localised in the gap. A DX centre isn't ruled out."]}, "run_times": {"this_property": ["Our DFT code, r²SCAN DFPT permittivity and Born charges with their ground state (60 atoms, 24 k-points, further k-points of its own for the field's response): 6.1 min on 16 vCPUs (Intel Xeon).", "Our DFT code, RPA@r²SCAN dielectric matrix at one q-point with its ground state (60 atoms, 2 k-points, 3,859 empty bands, 100 eV screening cutoff): 14 min on 16 vCPUs (Intel Xeon).", "Our DFT code, DD-RSH-CAM single point (60 atoms, 8 k-points): 5.9 min on 32 vCPUs (Intel Xeon).", "Our DFT code, DD-RSH-CAM's screened stand-in single point with band energies (60 atoms, 8 k-points, bands at 3 k-points): 9.3 min on 32 vCPUs (Intel Xeon).", "Our DFT code, r²SCAN single point (60 atoms, 12 k-points): 12 s on 16 vCPUs (Intel Xeon).", "Our DFT code, HSE06 single point with band energies (60 atoms, 8 k-points, bands at 3 k-points): 4.8 min on 32 vCPUs (Intel Xeon).", "Our DFT code, r²SCAN single point with band energies (60 atoms, 30 k-points, bands at 4 k-points): 33 s on 16 vCPUs (Intel Xeon).", "Our DFT code, r²SCAN DFPT Γ-point phonons, permittivity and Born charges with their ground state (60 atoms, 24 k-points, further k-points of its own for the field's response): 22 min on 16 vCPUs (Intel Xeon).", "pydefect, finite-size charge corrections, 19 runs: 2 to 4 s each on 4 vCPUs, summing to 52 s.", "Its runs, timed or not, include those on the perfect crystal, and the semilocal search for the defect's structures."]}}